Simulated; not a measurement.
{"formula": "YInSn", "space_group": "Cmcm", "property": "plasma frequency and Fermi velocity", "method": {"name": "r²SCAN", "program": "The DFT code and BoltzTraP2 26.3.1", "known_error": "In our tests on 28 metals, its plasma frequencies missed the measured ones by 13% in the median and were mostly too high, most of all in the magnets Fe and FeSn, at 1.7 and 2.6 times the measured."}, "notes": ["BoltzTraP2 interpolated the bands from 566 irreducible k-points. The sums over the Fermi surface are at 300 K, without spin–orbit coupling. The plasma frequency is Drude's, unscreened. All electrons are taken to have one mean free path λ, which isn't calculated. Correlations that make electrons heavier are left out."], "values": {"plasma_frequency_eV": 4.68, "rms_fermi_velocity_1e5_m_per_s": 6.32, "resistivity_times_mean_free_path_1e-16_ohm_m2": 16.1, "lowest_plasma_frequency_eV": 3.82, "highest_plasma_frequency_eV": 5.96, "resistivity_times_mean_free_path_along_best_axis_1e-16_ohm_m2": 10.8, "resistivity_times_mean_free_path_along_worst_axis_1e-16_ohm_m2": 22.8}, "structure": {"cell": {"a": 4.482, "b": 16.129, "c": 4.327}, "sites": [["Y", "4c", 0, 0.0918, 0.25], ["In", "4c", 0, 0.7436, 0.25], ["Sn", "4c", 0, 0.4307, 0.25]], "relaxed_in": "r²SCAN", "starting_structure": "a calculated one from the Alexandria database"}, "ground_state": {"method": "r²SCAN", "program": "dft", "energy_above_hull_meV_per_atom": 44, "magnetic_order": "none"}, "notes_on_the_results": {"notes": ["The plasma frequency is 5.96 eV along c, 3.95 along a and 3.82 along b, with a root mean square of 4.68. On their own k-mesh, these sums have 0.55 states per eV and atom at the Fermi level.", "The resistivity times λ is 10.8 × 10⁻¹⁶ Ω m² along c, 20.2 along a and 22.8 along b, with a harmonic mean of 16.1."]}, "run_times": {"this_property": ["r²SCAN single point with band energies (6 atoms, 270 k-points, bands at 88 k-points): 14 s on 4 vCPUs (AMD EPYC).", "r²SCAN single point with band energies, 4 runs (6 atoms, 270 k-points): from 6 s (bands at 240 k-points) to 12 s (bands at 566 k-points) on 16 vCPUs (AMD EPYC), summing to 38 s.", "BoltzTraP2, band interpolation and Boltzmann transport, 3 runs (6 atoms, 5 bands): from 8 s (88 irreducible k-points) to 14 s (566 irreducible k-points) on 4 vCPUs (AMD EPYC), summing to 30 s.", "Together these used 13 vCPU-minutes."]}}